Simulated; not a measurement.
{"formula": "ZrS2", "space_group": "P-3m1", "property": "point defect", "of": {"defect": "interstitial H"}, "method": {"name": "r²SCAN+rVV10 supercell at one k-point, searched from several starting structures in PBEsol, corrected for its size, and set against HSE06's band edges", "program": "VASP 6.6.1, with our DFT code for the band edges and the permittivity, and pydefect 0.10.1 for the correction", "known_error": "Hydrogen's levels were 0.07 eV from measured ones on average in eight semiconductors; formation energies were 0.5 eV off for Schottky and Frenkel pairs, nearly all in halides, and a like calculation of neutral oxygen vacancies was 0.8 eV off."}, "notes": ["Charges from +1 to −1 were calculated, in a supercell of 54 atoms whose images lie 11.0 Å apart. There, at one mean-value k-point, away from Γ, VASP relaxed eleven defect structures with PBEsol, and then, with r²SCAN+rVV10, the best at each charge that the defect held. A relaxation stops, often at its first step in the second functional, once it is predicted to gain under 4 meV more in the first or 8 meV in the second, and that gain is counted. One that runs out of steps may have up to 50 meV left. The size correction (after Kumagai and Oba) uses a static permittivity of 6 to 43 by axis.", "The remaining notes are on the crystal's structure and ground state.", "A crystal with this formula and space group has been made, but this one began from another, predicted structure, and needn't have the same arrangement of atoms.", "The gap in r²SCAN+rVV10 is typically 20 to 30% too narrow, by our tests."], "caution": "Some of these results are doubtful; see the notes after them.", "values": {"host_band_gap_eV": 1.68, "stable_charges": [1, -1], "further_charges_may_be_stable": true, "transition_levels": [{"charges": "+1/-1", "above_valence_band_eV": 1.62, "below_conduction_band_eV": 0.05}], "formation_energy_with_fermi_level_at_valence_band_top_eV": {"+1": -0.08, "-1": 3.16}, "formation_energy_with_fermi_level_in_mid_gap_eV": 0.76, "growth_for_these_energies": {"favours_the_defect": "most", "chemical_potentials_from_elements_at_0_K_eV": {"H": -0.71}, "in_equilibrium_with": ["H₂ gas at 1000 K and 1 bar"]}}, "structure": {"cell": {"a": 3.674, "c": 5.862}, "sites": [["Zr", "1a", 0, 0, 0], ["S", "2d", "1/3", "2/3", 0.2461]], "relaxed_in": "r²SCAN+rVV10", "starting_structure": "a guess, made by putting other elements into another crystal's structure, and relaxing or resizing it with learned potentials"}, "ground_state": {"method": "r²SCAN+rVV10", "program": "our DFT code", "energy_above_hull_meV_per_atom": 0, "magnetic_order": "none"}, "notes_on_the_results": {"notes": ["Aligned by the mean electrostatic potential, HSE06's valence-band top lies 0.31 eV below r²SCAN+rVV10's, and its conduction-band bottom 0.20 eV above r²SCAN+rVV10's, whose gap is 1.17 eV with the supercell's settings. Unless it is said below, a deep level stays put while those edges move, so its depth changes by that edge's shift.", "The level (+1/−1) takes more than one electron at once, but there the charge 0 lies 0.03 eV higher by a hydrogen-like estimate, so near that a negative U isn't shown.", "At a charge of +1, it has 1 S at 1.36 Å. At a charge of −1, it has 3 Zr at 2.07 Å and 4 S at 2.40 to 2.43 Å.", "H₂ is taken as no richer than at 1000 K and 1 bar, and all else is at 0 K. Steam and hydrogen's other gaseous compounds are counted only as solids at 0 K, so in a crystal that hydrogen reduces easily the true formation energy is higher. With the Fermi level less than 0.08 eV above the valence-band top its energy is below zero, so it would form until it had pushed the Fermi level back.", "The level (+1/−1) lies so near the conduction-band bottom that the charge −1 may not be stable. Only the nearest neighbours are listed, so longer bonds may be left out.", "The remaining notes are on the crystal's structure and ground state.", "The crystal's relaxation began in space group P-3m1 with 9 atoms in the primitive cell, and ended within 0.03 Å of a smaller cell in that group."]}, "run_times": {"this_property": ["Our DFT code, r²SCAN single point, 2 runs (3 atoms): 3 s (144 k-points) and 4 s (700 k-points) on 4 vCPUs (AMD EPYC).", "Our DFT code, r²SCAN single point with band energies, 2 runs (3 atoms, 144 k-points): 4 s (bands at 41 k-points) and 6 s (bands at 127 k-points) on 4 vCPUs (AMD EPYC).", "Our DFT code, HSE06 single point with band energies (3 atoms, 288 k-points, bands at 3 k-points): 15 s on 16 vCPUs (Intel Xeon).", "Our DFT code, r²SCAN single point with band energies (3 atoms, 288 k-points, bands at 4 k-points): 4 s on 4 vCPUs (Intel Xeon).", "Our DFT code, r²SCAN DFPT Γ-point phonons, permittivity and Born charges with their ground state (3 atoms, 288 k-points, further k-points of its own for the field's response): 17 s on 4 vCPUs (Intel Xeon).", "pydefect, finite-size charge corrections, 12 runs: 2 to 3 s each on 4 vCPUs (Intel Xeon), summing to 29 s.", "Its runs, timed or not, include those on the perfect crystal, and any on an element, but not those behind its hull of competing phases."]}}